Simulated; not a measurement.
{"formula": "SrMg5Sn3", "space_group": "Cmcm", "property": "electric field gradients and quadrupole couplings", "method": {"name": "r²SCAN", "program": "dft", "known_error": "In our tests on 74 crystals, 83 quadrupole couplings of various elements lay typically 10% from the measured ones, and within 25% four times in five, though small ones can be far off."}, "notes": ["The gradients are for atoms at rest. Vzz is the tensor's principal value of largest size. A coupling is the size of eQVzz/h, for the isotope's tabulated quadrupole moment Q (Stone, IAEA, INDC(NDS)-0833, 2021). A site's number counts its element's sites in the structure's order.", "Spin–orbit coupling is left out, which can move the gradients at and beside Sn. In our tests it moved some heavy elements' by next to nothing, and Bi's in Bi₂Se₃ by over half."], "caution": "Some of these results are doubtful; see the notes after them.", "structure": {"cell": {"a": 4.662, "b": 15.491, "c": 13.537}, "sites": [["Sr", "4c", 0, 0.1375, 0.25], ["Mg", "4a", 0, 0, 0], ["Mg", "8f", 0, 0.1918, 0.5615], ["Mg", "8f", 0, 0.4483, 0.1391], ["Sn", "4c", 0, 0.9018, 0.25], ["Sn", "8f", 0, 0.3756, 0.5591]], "relaxed_in": "r²SCAN", "starting_structure": "a calculated one from the Alexandria database"}, "values": {"sites": {"Sr": {"Vzz_1e21_V_per_m2": 3.97, "asymmetry": 0.2, "isotope": "87Sr", "quadrupole_coupling_size_MHz": 29.3, "highest_NQR_line_MHz": 4.86}, "Mg1": {"Vzz_1e21_V_per_m2": 1.45, "asymmetry": 0.11, "Vzz_axis": "at 61° to its shortest bond (to Mg)", "isotope": "25Mg", "quadrupole_coupling_size_MHz": 7.0, "highest_NQR_line_MHz": 2.09}, "Mg2": {"Vzz_1e21_V_per_m2": -0.96, "asymmetry": 0.26, "Vzz_axis": "towards a neighbouring Sn", "isotope": "25Mg", "quadrupole_coupling_size_MHz": 4.64, "highest_NQR_line_MHz": 1.37}, "Mg3": {"Vzz_1e21_V_per_m2": 0.85, "asymmetry": 0.2, "Vzz_axis": "along b", "isotope": "25Mg", "quadrupole_coupling_size_MHz": 4.07, "highest_NQR_line_MHz": 1.21}, "Sn1": {"Vzz_1e21_V_per_m2": -5.78, "asymmetry": 0.59}, "Sn2": {"Vzz_1e21_V_per_m2": 2.56, "asymmetry": 0.07}}}, "ground_state": {"method": "r²SCAN", "program": "dft", "energy_above_hull_meV_per_atom": 52, "magnetic_order": "none"}, "notes_on_the_results": {"notes": ["At Sr, Sn1 and Sn2, a coarser mesh of k-points may change the gradient by up to a quarter, or by 0.04 × 10²¹ V/m² where it is small."]}, "run_times": {"this_property": ["r²SCAN single point with electric field gradients, 2 runs (18 atoms): 14 s (192 k-points) and 16 s (432 k-points) on 16 vCPUs (AMD EPYC)."]}}